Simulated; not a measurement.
{"formula": "Cu2NiO4", "space_group": "C2/m", "property": "relaxed structure and formation energy", "method": {"name": "r²SCAN+U (U = 2.4 eV on Ni)", "program": "dft", "known_error": "On oxides and halides with a U in our tests, it missed measured formation enthalpies by 0.03 eV per atom and volumes by 1% on average. Its competing phases and elements may have used any of our builds. Put on one zero, their energies agreed within 0.13 meV per atom in nine of ten, but about one magnetic run in fifty ended in another state."}, "notes": ["A learned potential took the relaxation's first steps, and DFT finished it. No distortion of lower symmetry was looked for, except any that an order of spins or orbitals brings, so the crystal may be unstable against one.", "The hull is built from a list of measured and predicted phases of these elements, in the same method. Most of those were relaxed by a learned potential and then loosely by DFT, which in a few left the potential's cell as it was.", "The energies of the metals with a U, and of O₂, F₂ and Cl₂, each have a shift that is fitted to measured formation enthalpies.", "A label such as Cu1 counts that element's sites, in the structure's order.", "The formation energy is relative to fcc Cu, Ni's fitted energy and O₂'s fitted energy.", "r²SCAN binds monovalent Cu in oxides too weakly against divalent Cu and the metal, by about 0.1 eV for each Cu atom in our test against measurement. So it makes Cu₂O unstable against CuO and Cu, though the real one is stable.", "Its gap is called direct or indirect in the zone of the magnetic cell, which is twice as large as the crystal's primitive cell and folds its bands.", "In our tests on oxides of divalent Mn or Ni, the gap in r²SCAN with a U was mostly too narrow, by up to 1.8 eV.", "r²SCAN+U can choose the wrong magnetic order, or give one to a crystal that really has none.", "With a U, an order of the d orbitals can distort a crystal far more than it really does."], "caution": "Some of these results are doubtful; see the notes after them.", "structure": {"cell": {"a": 11.496, "b": 5.357, "c": 5.414, "beta": 114.32}, "sites": [["Cu", "2a", 0, 0, 0], ["Cu", "2c", 0, 0, 0.5], ["Cu", "4e", 0.25, 0.25, 0], ["Ni", "4i", 0.3763, 0, 0.608], ["O", "4i", 0.2475, 0, 0.2261], ["O", "4i", 0.2575, 0, 0.7773], ["O", "8j", 0.0006, 0.2315, 0.7498]], "relaxed_in": "r²SCAN+U (U = 2.4 eV on Ni)", "before_relaxation": {"source": "a calculated one from the Alexandria database", "space_group": "I4_1/amd", "origin_choice": 2, "cell": {"a": 5.514, "c": 10.307}, "sites": [["Cu", "8c", 0, 0, 0], ["Ni", "4b", 0, 0.25, 0.375], ["O", "16h", 0, 0.0204, 0.7363]]}}, "values": {"formation_energy_eV_per_atom": -0.761, "energy_above_hull_meV_per_atom": 98, "band_gap_eV": 0.42, "gap_is_direct": false, "least_direct_gap_eV": 0.71, "density_g_per_cm3": 5.46, "volume_Å3_per_atom": 10.85, "magnetic_order": "antiferromagnetic", "kind_of_order_is_decided_in_this_method": true, "net_moment_μB_per_formula_unit": 0.0, "dimensions_of_bonding": 3, "is_polar": false, "nearest_neighbours_Å": {"Cu–O": 1.82, "Ni–O": 1.93}, "neighbours": {"Cu1 and Cu3": "6 O (4 at 1.82 to 1.84 and 2 at 2.59 to 2.62 Å) [CuO₄ square, angles 85 to 95°]", "Cu2": "4 O at 1.83 Å [CuO₄ square, angles 85 to 95°]", "Ni": "4 O (1 at 1.93, 2 at 1.95 and 1 at 1.99 Å) [NiO₄ tetrahedron, angles 95 to 121°]", "O1 and O3": "3 Cu (2 at 1.82 to 1.84 and 1 at 2.59 to 2.62 Å) and 1 Ni at 1.95 to 1.99 Å", "O2": "2 Cu at 1.83 Å and 1 Ni at 1.93 Å"}, "shortest_distances_of_other_pairs_Å": {"Cu–Cu": 2.68, "Cu–Ni": 3.2, "Ni–Ni": 3.49}, "lowest_mixture_of_other_formulas": [{"formula": "Cu3O4", "space_group": "P2_1/c", "share_of_atoms": 0.667, "formation_energy_eV_per_atom": -0.753, "structure_is_by_analogy": true}, {"formula": "Ni7O8", "space_group": "Fm-3m", "share_of_atoms": 0.306, "formation_energy_eV_per_atom": -1.166, "structure_is_from": "our own calculations"}, {"formula": "O2", "share_of_atoms": 0.027}], "energy_above_that_mixture_meV_per_atom": 98}, "notes_on_the_results": {"notes": ["In a separate calculation of its elastic constants at 0 K, a strain lowered the structure's energy, so it came out mechanically unstable. These values are for it undistorted.", "The crystal's relaxation began in space group I4_1/amd with 14 atoms in the primitive cell, and didn't keep that symmetry.", "Through its 6 O, Cu1 shares edges with 6 Cu, and corners with 6 Ni. Through its 4 O, Cu2 shares edges with 2 Cu, and corners with 4 Cu (Cu–O–Cu 94°) and 4 Ni. Through its 6 O, Cu3 shares edges with 4 Cu, and corners with 2 Cu (Cu–O–Cu 94°) and 6 Ni. Through its 4 O, Ni shares corners with 11 Cu.", "Another structure of this formula, one from the Materials Project in space group C2/c, lies 22 meV per atom below the crystal. That structure has a formation energy of −0.783 eV per atom and 9.7 Å³ per atom, and is listed with 14 atoms in its primitive cell. On its own mesh of k-points, that structure's gap is 0.7 eV in r²SCAN+U (a full calculation may find another magnetic order, and a gap that differs by about 1 eV).", "Occupations of the d shells' natural orbitals, out of 1 for each spin, with U = 2.4 eV on Ni: Ni, majority 1.00, 0.99 × 2, 0.98 × 2 and minority 0.99, 0.98, 0.97, 0.15, 0.13.", "The electrons with a U may settle in several states, and this is the lowest that a search found in this cell. The orbitals with a U have less symmetry than the starting structure, and the atoms were free to follow."]}, "run_times": {"relaxation_and_ground_state": ["The learned potential PET-OMat, first guess at the structure, which DFT may not use (14 atoms): 8 s on 4 vCPUs (AMD EPYC).", "r²SCAN+U single point (14 atoms, 75 k-points, spin-polarised): 16 s on 4 vCPUs (AMD EPYC).", "r²SCAN+U search for the lowest filling of the orbitals, 3 runs (spin-polarised, light settings): from 41 s (28 atoms, 12 k-points) to 2.8 min (14 atoms, 16 k-points) on 4 vCPUs (AMD EPYC), summing to 5.0 min.", "r²SCAN+U single point, 10 runs: from 12 s (14 atoms, 128 k-points, light settings) to 32 s (14 atoms, 128 k-points, spin-polarised, light settings) on 4 vCPUs (AMD EPYC), summing to 3.4 min.", "r²SCAN+U single point, 13 runs (spin-polarised): from 18 s to 52 s (both of those: 28 atoms, 64 k-points, light settings) on 16 vCPUs, summing to 5.8 min.", "r²SCAN+U relaxation, 2 runs (14 atoms, spin-polarised): 31 s (135 k-points, 7 steps) and 39 s (147 k-points, 11 steps) on 16 vCPUs (AMD EPYC).", "r²SCAN+U single point, 2 runs (14 atoms, 60 k-points, spin-polarised): 30 to 93 s each on 4 vCPUs (AMD EPYC).", "r²SCAN+U single point with band energies, 3 runs (28 atoms, 128 k-points, spin-polarised): from 43 s (bands at 53 k-points) to 63 s (bands at 142 k-points) on 16 vCPUs (AMD EPYC), summing to 2.5 min.", "Together these used 3.3 vCPU-hours."]}}